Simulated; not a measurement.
{"formula": "NiTiVS4", "space_group": "Cm", "property": "relaxed structure and formation energy", "method": {"name": "r²SCAN", "program": "dft", "known_error": "On compounds other than oxides and halides in our tests, it missed measured formation enthalpies by 0.06 eV per atom and volumes by 1.6% on average. Its competing phases and elements may have used any of our builds. Put on one zero, their energies agreed within 0.13 meV per atom in nine of ten, but about one magnetic run in fifty ended in another state."}, "notes": ["A learned potential took the relaxation's first steps, and DFT finished it. No distortion of lower symmetry was looked for, except any that an order of spins or orbitals brings, so the crystal may be unstable against one.", "The hull is built from a list of measured and predicted phases of these elements, in the same method. Most of those were relaxed by a learned potential and then loosely by DFT, which in a few left the potential's cell as it was.", "In our tests the cohesive energies of 22 transition metals missed by 0.4 eV per atom on average, and a compound carries its elements' errors in proportion.", "A label such as S1 counts that element's sites, in the structure's order.", "Our list of phases has no other structure of this formula, so none was compared.", "Its gap is called direct or indirect in the zone of the magnetic cell, which is twice as large as the crystal's primitive cell and folds its bands.", "r²SCAN's large moments can open a gap in a chalcogenide or pnictide of Fe, Co or Ni that is really a metal, as FeSe is, though a real gap may also be over twice as wide.", "r²SCAN can choose the wrong magnetic order, or give one to a crystal that really has none."], "caution": "Some of these results are doubtful; see the notes after them.", "values": {"formation_energy_eV_per_atom": -1.186, "energy_above_hull_meV_per_atom": 5, "cohesive_energy_eV_per_atom": 4.88, "band_gap_eV": 0.1, "gap_is_direct": false, "least_direct_gap_eV": 0.33, "density_g_per_cm3": 4.15, "volume_Å3_per_atom": 16.33, "magnetic_order": "antiferromagnetic", "kind_of_order_is_decided_in_this_method": true, "net_moment_μB_per_formula_unit": 0.0, "dimensions_of_bonding": 3, "is_polar": true, "nearest_neighbours_Å": {"Ni–S": 2.35, "Ti–S": 2.35, "V–S": 2.38}, "neighbours": {"Ni": "6 S (1 at 2.35, 2 at 2.42 and 3 at 2.44 Å), 1 Ti at 2.91 Å and 1 V at 2.97 Å [NiS₆ octahedron]", "Ti": "6 S at 2.35 to 2.55 Å, 1 Ni at 2.91 Å and 2 V at 3.11 Å [TiS₆ octahedron, angles 82 to 99°]", "V": "6 S at 2.38 to 2.51 Å, 1 Ni at 2.97 Å and 2 Ti at 3.11 Å [VS₆ octahedron, angles 83 to 98°]", "S1": "1 Ni at 2.35 Å, 1 Ti at 2.35 Å and 2 V at 2.38 Å", "S2": "2 Ni at 2.42 Å, 2 V at 2.51 Å and 1 Ti at 2.55 Å", "S3": "2 Ni at 2.44 Å, 1 V at 2.49 Å and 2 Ti at 2.52 Å", "S4": "2 Ti at 2.38 Å, 1 V at 2.40 Å and 1 Ni at 2.44 Å"}, "shortest_distances_of_other_pairs_Å": {"Ni–Ni": 3.4, "Ti–Ti": 3.4, "V–V": 3.4}, "lowest_mixture_of_other_formulas": [{"formula": "NiTi3S6", "space_group": "R-3", "share_of_atoms": 0.476, "formation_energy_eV_per_atom": -1.395, "structure_is_from": "the Materials Project"}, {"formula": "V3S4", "space_group": "C2/m", "share_of_atoms": 0.333, "formation_energy_eV_per_atom": -1.304, "structure_is_from": "the Materials Project"}, {"formula": "NiS", "space_group": "P6_3/mmc", "share_of_atoms": 0.191, "formation_energy_eV_per_atom": -0.486}], "energy_above_that_mixture_meV_per_atom": 5}, "structure": {"cell": {"a": 12.567, "b": 3.399, "c": 5.973, "beta": 116.31}, "sites": [["Ni", "2a", 0, 0, 0], ["Ti", "2a", 0.257, 0, 0.286], ["V", "2a", 0.7379, 0, 0.7022], ["S", "2a", 0.1128, 0, 0.4362], ["S", "2a", 0.3665, 0, 0.0151], ["S", "2a", 0.6313, 0, 0.9679], ["S", "2a", 0.884, 0, 0.5468]], "relaxed_in": "r²SCAN", "before_relaxation": {"source": "a calculated one from the Open Quantum Materials Database", "space_group": "Cm", "cell": {"a": 12.631, "b": 3.343, "c": 5.775, "beta": 116.95}, "sites": [["Ni", "2a", 0, 0, 0], ["Ti", "2a", 0.2527, 0, 0.2628], ["V", "2a", 0.7431, 0, 0.7343], ["S", "2a", 0.1176, 0, 0.4559], ["S", "2a", 0.3747, 0, 0.0366], ["S", "2a", 0.6223, 0, 0.9545], ["S", "2a", 0.8794, 0, 0.5517]]}}, "notes_on_the_results": {"notes": ["Through its 6 S, Ni shares faces with 1 Ti and 1 V, edges with 2 Ni, and corners with 6 Ti and 6 V. Through its 6 S, Ti shares a face with 1 Ni, edges with 2 Ti and 4 V, and corners with 6 Ni. Through its 6 S, V shares a face with 1 Ni, edges with 4 Ti and 2 V, and corners with 6 Ni.", "The formation energy is relative to ferromagnetic fcc Ni, ω-Ti (lower in r²SCAN than its usual form), bcc V and orthorhombic S₈.", "In its magnetic order, a distortion shifts atoms by up to 0.01 Å, which is averaged out in the structure that is given."]}, "run_times": {"relaxation_and_ground_state": ["The learned potential PET-OMat, first guess at the structure, which DFT may not use (7 atoms): 11 s on 4 vCPUs (Intel Xeon).", "r²SCAN single point, 5 runs (7 atoms): from 11 s (80 k-points, spin-polarised) to 21 s (360 k-points, spin-polarised, light settings) on 4 vCPUs (AMD EPYC), summing to 77 s.", "r²SCAN single point, 20 runs (spin-polarised): from 7 s (7 atoms, 384 k-points, light settings) to 70 s (28 atoms, 120 k-points, light settings) on 16 vCPUs, summing to 7.8 min.", "r²SCAN relaxation, 6 runs (spin-polarised): from 16 s (7 atoms, 384 k-points, 7 steps) to 53 s (14 atoms, 6×6×6 k-mesh, 5 steps) on 16 vCPUs, summing to 3.9 min.", "r²SCAN single point with band energies, 3 runs (14 atoms, 432 k-points, spin-polarised): from 43 s (bands at 15 k-points) to 73 s (bands at 261 k-points) on 16 vCPUs (AMD EPYC), summing to 2.7 min.", "Together these used 4.0 vCPU-hours."]}}